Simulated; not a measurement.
{"formula": "Ca2ScRh5B2", "space_group": "P4/mbm", "property": "orbital make-up of the electronic states", "method": {"name": "r²SCAN, with Löwdin's projections of the states", "program": "our DFT code", "known_error": "In our tests on 61 crystals, our DFT code and VASP agreed within 0.05 eV on a centre and 1 point on a share nine times in ten, but another choice of orbitals often changes a share by 10 to 60% of itself, and typically moves a centre by 0.1 eV, or by 0.3 for an early metal's d and 0.7 for a metal's p."}, "notes": ["Our DFT code projects the states on free atoms' orbitals, made orthogonal by Löwdin's method, and our own script averages over energy, so counts and shares are approximate.", "A shell's centre is the mean energy of the middle 80% of its filled states, over all its element's atoms, and its marks are the means around their 10% and 90% points. Its count includes its share of the bonds, so a formally empty shell has one too.", "Energies are from the Fermi level, and states are counted down to −12 eV, or −17 for Sc 3d and B 2p. A shell may have gaps between its marks, so its centre is a mean and needn't be a level. Weight in a distant band can pull a mark far out, and the centre too.", "Densities of states are of both spins, and are converged to about 5%, except beside narrow peaks and in dips. Those at the Fermi level are averaged over about 0.1 eV, so beside a steep edge they take in its tail.", "The rest of the states lies in shells that aren't named, such as most elements' outer s, or in no orbital, as between the atoms. Most metals' empty p shells aren't projected on, so their neighbours' counts and shares take in part of that weight.", "The empty d shell of Ca is projected on for the shares, and not for the counts.", "The d shells of Ca and Sc are wide enough to take in part of the neighbours' states, so their weight in the filled states and at the Fermi level can be too high."], "values": {"filled_shells": {"Sc 3d": {"electrons_per_atom": 1.7, "centre_eV": -1.99, "lower_mark_eV": -3.8, "upper_mark_eV": -0.4}, "Rh 4d": {"electrons_per_atom": 8.4, "centre_eV": -2.56, "lower_mark_eV": -4.7, "upper_mark_eV": -1.1}, "B 2p": {"electrons_per_atom": 2.4, "centre_eV": -4.07, "lower_mark_eV": -5.6, "upper_mark_eV": -1.0}}, "states_at_the_fermi_level_per_eV_per_atom": 0.36, "mean_states_per_eV_per_atom_in_ranges_from_the_fermi_level": {"−1.5 to 0 eV": 0.77, "−0.3 to 0 eV": 0.37, "0 to 0.3 eV": 0.32, "0 to 1.5 eV": 0.34}, "shares_at_the_fermi_level_percent": {"Rh 4d": 41, "B 2p": 14, "Sc 3d": 13, "Ca 3d": 10, "the rest": 22}, "states_at_the_fermi_level_per_eV_per_atom_of_its_element": {"Ca 3d": 0.17, "Sc 3d": 0.47, "Rh 4d": 0.29, "B 2p": 0.25}}, "structure": {"cell": {"a": 9.819, "c": 3.037}, "sites": [["Ca", "4g", 0.1768, 0.6768, 0], ["Sc", "2a", 0, 0, 0], ["Rh", "2c", 0, 0.5, 0.5], ["Rh", "8j", 0.07, 0.2269, 0.5], ["B", "4g", 0.3786, 0.8786, 0]], "relaxed_in": "r²SCAN", "starting_structure": "a calculated one from the Alexandria database"}, "ground_state": {"method": "r²SCAN", "program": "our DFT code", "energy_above_hull_meV_per_atom": 36, "magnetic_order": "none"}, "notes_on_the_results": {"notes": ["Within 1.5 eV of the Fermi level the density of states, per eV and atom and averaged over about 0.1 eV, is highest (1.89) at the lower end of that range. Within 1.5 eV of the Fermi level it is lowest (0.18) at +0.90 eV."]}, "run_times": {"this_property": ["Our DFT code, r²SCAN single point with density of states, 2 runs (20 atoms, 192 k-points, 1,078-point k-mesh for the density of states): 65 to 70 s each on 16 vCPUs (Intel Xeon).", "Of these, the runs added for the analysis of the shells (methods run: r²SCAN) used 17 vCPU-minutes.", "Of these, the runs added for the analysis of the Fermi level (methods run: r²SCAN) used 19 vCPU-minutes.", "A calculation may also rest on runs that weren't added for it."]}}